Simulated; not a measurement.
{"formula": "K2ScGaBr6", "space_group": "R-3", "property": "refractive index and optical absorption", "method": {"name": "r²SCAN+rVV10 by independent particles, moved to HSE06's gap, without excitons, local fields, phonons or spin–orbit coupling", "program": "dft", "known_error": "In our tests on 54 crystals with direct gaps over 1.2 eV, it missed the refractive index measured below the gap by 3% on average, while Abbe numbers were about a quarter too high, and absorption near the edge was often only half the measured."}, "notes": ["The onsets share the error of HSE06's gap. In our tests on 31 oxides and halides of Zn, Cd, Ga, In, Ge, Sn or Sb, HSE06's gap was nearly always narrower than the measured one, by 0.55 eV on average.", "Coordinates of k are in the reciprocal axes of the conventional cell.", "The remaining notes are on the crystal's structure and ground state.", "The gap of a halide in r²SCAN+rVV10 is typically 25 to 35% too narrow, by our tests."], "caution": "The crystal's structure or ground state is in some doubt; see the notes after the results.", "structure": {"cell": {"a": 7.924, "c": 18.01}, "sites": [["K", "6c", 0, 0, 0.2385], ["Sc", "3a", 0, 0, 0], ["Ga", "3b", 0, 0, 0.5], ["Br", "18f", 0.0343, 0.4266, 0.7506]], "relaxed_in": "r²SCAN+rVV10", "starting_structure": "a calculated one from the Alexandria database"}, "values": {"refractive_index_at_long_wavelengths": 1.92, "electronic_permittivity": 3.69, "refractive_index_at_589_nm": 2.01, "refractive_index_at_589_nm_by_polarisation": {"across c": 2.02, "along c": 1.98}, "birefringence_at_long_wavelengths": 0.036, "birefringence_at_589_nm": 0.041, "abbe_number": 14, "onset_of_direct_absorption_at_1_per_μm_eV": 3.4, "onset_above_band_gap_eV": 0.0, "onset_of_direct_absorption_at_10_per_μm_eV": 3.57, "direct_absorption_at_589_nm_per_μm": 0, "efficiency_of_an_ideal_solar_cell_0.5_μm_thick_by_direct_absorption_percent": 1.7}, "ground_state": {"method": "r²SCAN+rVV10", "program": "dft", "energy_above_hull_meV_per_atom": 65, "magnetic_order": "none"}, "notes_on_the_results": {"notes": ["Every transition is moved up by 0.77 eV, which makes the least direct gap 3.40 eV, as in HSE06. That is also its band gap.", "The transition across r²SCAN+rVV10's least direct gap, at the zone-boundary point k = (0.5, 0, 0.5), is weak: its Kane energy 2|p|²/m is 0.79 eV, as a mean over polarisations (0.50 across c and 1.4 along c). The first transition at that point whose mean Kane energy is 1 eV or more lies 0.84 eV higher.", "The polarisations' onsets lie close together: their spread, from where one reaches 1 per μm to where all do, is 0.01 eV.", "Up to 10 eV, the mean ε₂, smoothed by 0.1 eV, has 5 peaks, of which the lowest in energy and the most prominent are 2.5 at 3.7 eV, 4.2 at 4.8 eV, 3.4 at 7.2 eV and 3.9 at 9.5 eV.", "The remaining notes are on the crystal's structure and ground state.", "The crystal's relaxation moved far from the starting structure.", "The crystal's relaxation began in space group R3 with 10 atoms in the primitive cell, and ended within 0.03 Å of the higher symmetry of space group R-3."]}, "run_times": {"this_property": ["HSE06 single point with band energies (10 atoms, 3×3×3 k-mesh, bands at 4 k-points): 24 s on 16 vCPUs (Intel Xeon).", "r²SCAN+rVV10 single point with independent-particle optics (10 atoms, 4×4×4 k-mesh, 104 bands, k·p interpolation between the k-points): 58 s on 4 vCPUs (Intel Xeon).", "r²SCAN+rVV10 single point with independent-particle optics (10 atoms, 4×4×4 k-mesh, 1 k-point for the optics, 29 empty bands): 58 s on 4 vCPUs (Intel Xeon).", "Together these used 14 vCPU-minutes."]}}